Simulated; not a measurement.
{"formula": "V12CrSi3", "space_group": "Pmmm", "property": "magnetic ground state among collinear orders", "method": {"name": "r²SCAN", "program": "dft", "known_error": "On metals of V to Ni other than oxides and halides in our tests, it told rightly whether a magnet has a net moment or is an antiferromagnet in 82 of 96, made strong magnets' net moments 14% too large on average, and gave moments to 13 of 22 that have no magnetic order. Its competing phases and elements may have used any of our builds. Put on one zero, their energies agreed within 0.13 meV per atom in nine of ten, but about one magnetic run in fifty ended in another state."}, "notes": ["The moments are spins alone, and a site's is that within a sphere whose radius is about 0.4 of its atom's shortest bond.", "A label such as V1 counts that element's sites, in the structure's order.", "Moments that are too large can reverse the polarisation's sign, as they do in iron.", "r²SCAN puts the magnetic metals Cr, Fe and Co too low in energy beside many of their compounds, so one that has been made can seem unstable, most of all where that element is among its competing phases.", "In our tests r²SCAN made most magnetic metals' net moments too large, a few by over half. A weak moment can be several times too large, and even a large one may not be real."], "caution": "Some of these results are doubtful; see the notes after them.", "structure": {"cell": {"a": 4.668, "b": 4.697, "c": 9.347}, "sites": [["V", "2i", 0.2534, 0, 0], ["V", "2j", 0.2523, 0, 0.5], ["V", "2r", 0, 0.5, 0.1216], ["V", "2r", 0, 0.5, 0.3724], ["V", "4v", 0.5, 0.2545, 0.2487], ["Cr", "1f", 0.5, 0.5, 0], ["Si", "1h", 0.5, 0.5, 0.5], ["Si", "2q", 0, 0, 0.2511]], "relaxed_in": "r²SCAN", "starting_structure": "a calculated one from the Alexandria database"}, "values": {"magnetic_order": "ferrimagnetic", "kind_of_order_is_decided_in_this_method": true, "net_moment_μB_per_formula_unit": 0.97, "magnetisation_T": 0.055, "site_moments_μB": {"V1": 0.18, "V2": 0.06, "V3": 0.18, "V5": 0.19, "Cr": -1.2}, "spin_polarisation_at_fermi_level_percent": -14, "list_of_orders": [{"order": "parallel spins on Cr", "energy_meV_per_magnetic_atom": 0}, {"order": "spins opposed in all of the Cr–Cr pairs at 9.35 Å", "energy_meV_per_magnetic_atom": 10.4}, {"order": "no moments", "energy_meV_per_magnetic_atom": 23}]}, "ground_state": {"method": "r²SCAN", "program": "dft", "energy_above_hull_meV_per_atom": 15}, "notes_on_the_results": {"notes": ["By their coarse meshes of k-points, the list's energies can be several meV off.", "The polarisation is averaged over about 0.1 eV, and is negative since it favours the minority spin.", "The largest moments, on Cr, are outweighed by an opposed spin that is spread over the other atoms and between them.", "This is the lowest state found from 22 collinear starts. The list's distances and energies, per Cr, are from rougher runs with fewer k-points, on the structure relaxed from parallel spins. With the full k-points, and relaxed only where that promised a gain, the best other state whose large spins aren't parallel lies 9.4 meV per Cr higher."]}}